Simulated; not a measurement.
{"formula": "ZnGaCrO4", "space_group": "Imma", "property": "phonon spectrum", "method": {"name": "harmonic phonons by finite displacements in r²SCAN+U", "program": "The DFT code for the forces and phonopy 4.13 for the interpolation, with our own scripts for the force constants and sums", "known_error": "In our tests of r²SCAN on magnetic insulators, mostly with a U, the highest optical frequency at Γ, without any longitudinal shift, was typically 1% from the measured one and at worst 35% (17 crystals), and the entropy, which lacks the spins' part, up to 22% too low (4)."}, "notes": ["The force constants are from frozen waves at 6 distinct wavevectors, on a superlattice that is at least 11 Å across.", "Its magnetic state has less symmetry than its space group, as has any distortion that comes with it, which can split modes, and where it makes two kinds of one named point, the softer is listed.", "The LO–TO splitting is from Born charges and ε∞ found by perturbation theory with PBEsol+U, on the crystal as relaxed in PBEsol+U, with a U of 2.8 eV on Cr, so the longitudinal modes and the highest frequency are less sure than the rest.", "The sums over the modes are given whether or not the crystal survives to each temperature, and leave out anharmonicity, thermal expansion and the spins' part.", "An instability between the calculated wavevectors could be missed, as could a weak one to a uniform strain.", "The Debye temperature is that of a Debye spectrum with the same mean frequency, and can lie far from the usual one, which rests on the sound waves.", "The dispersion's lines are in the reciprocal axes of the conventional cell, and run from Γ up to the wave that doubles the primitive cell. A point with * is interpolated, which is least sure for the lowest branches, and can make a real mode imaginary. At ζ = 0 the longitudinal modes have their shift for that direction. The moments make some equivalent directions unlike. Each line is only one of those, and its indices don't say which.", "Wavevectors q are in the reciprocal axes of the conventional cell.", "The remaining notes are on the crystal's structure and ground state.", "In our tests on oxides, the gap in r²SCAN with a U missed measured ones by 0.5 eV on average, and was about as often too wide as too narrow.", "r²SCAN+U can choose the wrong magnetic order, or give one to a crystal that really has none."], "structure": {"cell": {"a": 5.895, "b": 5.868, "c": 8.363}, "sites": [["Zn", "4e", 0, 0.25, 0.6248], ["Ga", "4c", 0.25, 0.25, 0.25], ["Cr", "4a", 0, 0, 0], ["O", "8h", 0, 0.023, 0.2383], ["O", "8i", 0.2288, 0.25, 0.0129]], "relaxed_in": "r²SCAN+U (U = 1 eV on Cr)", "starting_structure": "a calculated one from the Alexandria database"}, "values": {"has_imaginary_modes": false, "highest_frequency_cm-1": 702, "optical_frequencies_at_gamma_cm-1": [150, 157, 171, 176, 180, 182, 182, 184, 187, 249, 276, 327, 337, 338, 350, 352, 396, 399, 399, 413, 431, 444, 448, 476, 480, 481, 483, 495, 502, 523, 529, 569, 585, 597, 600, 602, 608, 671, 695], "frequencies_at_zone_boundary_cm-1": {"q = (1/2, 0, 1/2)": [96, 101, 123, 127, 162, 170, 173, 188, 193, 214, 237, 240, 265, 266, 275, 323, 325, 367, 384, 404, 410, 412, 412, 432, 454, 468, 470, 472, 488, 495, 516, 517, 535, 560, 570, 579, 580, 586, 628, 645, 685, 702], "q = (0, 1/2, 1/2)": [98, 99, 134, 137, 149, 162, 168, 182, 197, 198, 222, 256, 267, 269, 303, 304, 315, 360, 368, 390, 391, 416, 419, 443, 450, 458, 469, 470, 504, 505, 527, 542, 543, 559, 566, 583, 584, 588, 647, 654, 674, 684], "q = (0, 0, 1)": [119, 123, 136, 148, 168, 170, 180, 182, 183, 234, 236, 262, 265, 266, 283, 294, 322, 359, 367, 392, 401, 426, 434, 437, 438, 448, 470, 482, 483, 501, 550, 554, 556, 559, 567, 570, 581, 595, 639, 645, 660, 674], "q = (1/2, 1/2, 0)": [124, 124, 136, 136, 173, 173, 174, 174, 216, 216, 235, 235, 271, 271, 282, 282, 338, 338, 372, 372, 431, 431, 437, 437, 463, 463, 479, 479, 483, 483, 547, 547, 564, 564, 571, 571, 576, 576, 647, 648, 664, 664]}, "dispersion_cm-1": {"(ζ, 0, 0)": {"ζ = 0": [0, 0, 0, 152, 157, 173, 176, 180, 182, 182, 184, 187, 249, 276, 337, 338, 350, 352, 353, 396, 399, 399, 431, 440, 444, 448, 480, 481, 483, 495, 502, 523, 525, 529, 569, 585, 597, 602, 608, 671, 684, 695], "ζ = 1/2*": [97, 118, 126, 155, 156, 166, 175, 195, 197, 209, 216, 224, 226, 285, 307, 321, 321, 363, 383, 406, 408, 416, 416, 428, 463, 467, 473, 474, 476, 490, 514, 532, 553, 555, 558, 567, 589, 593, 621, 661, 673, 694], "ζ = 1": [119, 123, 136, 148, 168, 170, 180, 182, 183, 234, 236, 262, 265, 266, 283, 294, 322, 359, 367, 392, 401, 426, 434, 437, 438, 448, 470, 482, 483, 501, 550, 554, 556, 559, 567, 570, 581, 595, 639, 645, 660, 674]}, "(0, ζ, 0)": {"ζ = 0": [0, 0, 0, 150, 157, 171, 176, 180, 182, 184, 186, 195, 249, 276, 327, 337, 338, 351, 352, 396, 399, 399, 413, 444, 448, 450, 476, 481, 483, 495, 502, 523, 529, 552, 585, 597, 601, 602, 608, 666, 671, 695], "ζ = 1/2*": [84, 110, 146, 151, 159, 161, 168, 178, 183, 203, 205, 249, 262, 278, 297, 305, 328, 363, 365, 383, 398, 415, 422, 450, 451, 458, 464, 469, 496, 511, 522, 533, 555, 568, 575, 577, 588, 592, 640, 659, 666, 677], "ζ = 1": [119, 123, 136, 148, 168, 170, 180, 182, 183, 234, 236, 262, 265, 266, 283, 294, 322, 359, 367, 392, 401, 426, 434, 437, 438, 448, 470, 482, 483, 501, 550, 554, 556, 559, 567, 570, 581, 595, 639, 645, 660, 674]}, "(0, 0, ζ)": {"ζ = 0": [0, 0, 0, 150, 157, 171, 180, 180, 182, 182, 184, 187, 252, 276, 327, 338, 350, 350, 352, 396, 399, 413, 422, 431, 444, 448, 476, 480, 481, 495, 502, 523, 525, 552, 569, 597, 601, 602, 608, 661, 684, 695], "ζ = 1/2*": [79, 79, 133, 145, 159, 168, 169, 176, 189, 191, 196, 216, 268, 269, 313, 331, 336, 353, 379, 396, 403, 408, 418, 433, 437, 459, 465, 479, 490, 502, 513, 524, 544, 554, 564, 586, 600, 601, 622, 653, 674, 691], "ζ = 1": [119, 123, 136, 148, 168, 170, 180, 182, 183, 234, 236, 262, 265, 266, 283, 294, 322, 359, 367, 392, 401, 426, 434, 437, 438, 448, 470, 482, 483, 501, 550, 554, 556, 559, 567, 570, 581, 595, 639, 645, 660, 674]}}, "density_of_states": {"bin_width_cm-1": 40, "percent_of_modes": [0, 1, 3, 7, 12, 5, 6, 4, 4, 6, 8, 11, 6, 7, 11, 2, 6, 2]}, "mean_frequency_cm-1": 387, "mean_frequency_by_element_cm-1": {"Zn": 191, "Ga": 239, "Cr": 329, "O": 488}, "debye_temperature_of_the_mean_frequency_K": 743, "widest_gap_cm-1": 0, "zero_point_energy_meV_per_atom": 72.0, "vibrational_free_energy_meV_per_atom": {"50 K": 72, "100 K": 71, "200 K": 64, "298 K": 51, "600 K": -25, "1000 K": -180}, "vibrational_entropy_J_per_K_mol_atoms": {"50 K": 0.6, "100 K": 3.1, "200 K": 9.8, "298 K": 16.3, "600 K": 31.0, "1000 K": 43.1}, "isochoric_heat_capacity_J_per_K_mol_atoms": {"50 K": 1.7, "100 K": 6.0, "200 K": 13.9, "298 K": 18.4, "600 K": 23.0, "1000 K": 24.2}, "isochoric_specific_heat_at_298_K_J_per_g_K": 0.513, "mean_on_site_force_constant_N_per_m": {"Zn": 170, "Ga": 284, "Cr": 392, "O": 240}, "rms_displacement_along_one_axis_at_298_K_Å": {"Zn": 0.069, "Ga": 0.061, "Cr": 0.056, "O": 0.066}, "rms_displacement_along_one_axis_at_0_K_Å": {"Zn": 0.039, "Ga": 0.035, "Cr": 0.035, "O": 0.05}, "rms_displacement_by_axis_at_298_K_Å": {"Zn": {"a": 0.07, "b": 0.069, "c": 0.069}, "Ga": {"a": 0.058, "b": 0.065, "c": 0.061}, "Cr": {"a": 0.057, "b": 0.055, "c": 0.056}, "O": {"a": 0.066, "b": 0.066, "c": 0.066}}}, "ground_state": {"method": "r²SCAN+U", "program": "dft", "energy_above_hull_meV_per_atom": 4, "magnetic_order": "antiferromagnetic"}, "notes_on_the_results": {"notes": ["The optical frequencies at Γ are without the shift of the longitudinal modes, which takes none above the highest.", "The zone's boundary is listed only where a wave doubles the cell. The softest mode there has 31% of its kinetic energy on Ga, 26% on Zn, 21% on O and 21% on Cr, and moves the atoms mostly along b. Ga moves furthest.", "The spectrum has no gap wider than 6 cm⁻¹.", "The forces are those of its calculated antiferromagnetic order at 0 K."]}, "run_times": {"this_property": ["r²SCAN+U single point, 121 runs (spin-polarised): from 15 s (28 atoms, 64 k-points) to 45 s (56 atoms, 32 k-points) on 16 vCPUs (AMD EPYC), summing to 63 min.", "PBEsol+U single point (28 atoms, 32 k-points, spin-polarised): 21 s on 4 vCPUs (AMD EPYC).", "PBEsol+U single point (28 atoms, 160 k-points, spin-polarised): 18 s on 16 vCPUs (AMD EPYC).", "PBEsol+U relaxation (28 atoms, 32 k-points, spin-polarised, 5 steps): 16 s on 16 vCPUs (AMD EPYC).", "PBEsol+U single point with band energies, 2 runs (28 atoms, 160 k-points, spin-polarised): 23 s (bands at 31 k-points) and 27 s (bands at 81 k-points) on 16 vCPUs (AMD EPYC).", "PBEsol+U DFPT permittivity and Born charges with their ground state (28 atoms, 64 k-points, further k-points of its own for the field's response, spin-polarised): 72 s on 16 vCPUs (AMD EPYC).", "phonopy, phonon spectrum and thermal properties from given force constants (14 atoms): 29 s on 4 vCPUs (Intel Xeon).", "phonopy, phonon density of states from given force constants (14 atoms): 13 s on 4 vCPUs (Intel Xeon).", "phonopy, phonon dispersion from given force constants (14 atoms): 3 s on 4 vCPUs (Intel Xeon).", "Together these used 17 vCPU-hours."]}}